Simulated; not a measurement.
{"formula": "Ca2CoGa3", "space_group": "P6_3/mmc", "property": "relaxed structure and formation energy", "method": {"name": "r²SCAN", "program": "dft", "known_error": "On magnetic metals in our tests, it missed measured formation enthalpies by 0.08 eV per atom and volumes by 2% on average. Its competing phases and elements may have used any of our builds. Put on one zero, their energies agreed within 0.13 meV per atom in nine of ten, but about one magnetic run in fifty ended in another state."}, "notes": ["A learned potential took the relaxation's first steps, and DFT finished it. No distortion of lower symmetry was looked for, except any that an order of spins or orbitals brings, so the crystal may be unstable against one.", "The hull is built from a list of measured and predicted phases of these elements, in the same method. Most of those were relaxed by a learned potential and then loosely by DFT, which in a few left the potential's cell as it was.", "In our tests the cohesive energies of 22 transition metals missed by 0.4 eV per atom on average, and a compound carries its elements' errors in proportion.", "The states at the Fermi level are averaged over about 0.1 eV.", "The formation energy is relative to fcc Ca, ferromagnetic fcc Co (lower in r²SCAN than its usual form) and α-Ga.", "Our list of phases has no other structure of this formula, so none was compared.", "r²SCAN puts the magnetic metals Cr, Fe and Co too low in energy beside many of their compounds, so one that has been made can seem unstable, most of all where that element is among its competing phases. In our tests, the formation energies of CoSb, Co₂P, Zr₂Co, HfCo₂, FeGe, FeSi and Cr₃Si lay about 0.1 to 0.2 eV per atom above measured ones, but those of Pt's alloys with Cr or Fe (CrPt₃, FePt, FePt₃ and Fe₃Pt) lay about as far below.", "r²SCAN can give a metal moments that are too large, or that the real one lacks, and can choose the wrong order."], "caution": "Some of these results are doubtful; see the notes after them.", "values": {"formation_energy_eV_per_atom": -0.394, "energy_above_hull_meV_per_atom": 86, "cohesive_energy_eV_per_atom": 3.3, "band_gap_eV": 0.0, "states_at_fermi_level_per_eV_per_atom": 0.42, "unenhanced_sommerfeld_coefficient_mJ_per_K2_per_mol_of_atoms": 1.0, "density_g_per_cm3": 5.15, "volume_Å3_per_atom": 18.72, "magnetic_order": "antiferromagnetic", "kind_of_order_is_decided_in_this_method": true, "net_moment_μB_per_formula_unit": 0.0, "dimensions_of_bonding": 3, "is_polar": false, "nearest_neighbours_Å": {"Co–Ga": 2.6, "Ca–Ga": 3.07}, "neighbours": {"Ca": "9 Ga (3 at 3.07 and 6 at 3.23 Å), 3 Co at 3.23 Å and 4 Ca (1 at 3.32 and 3 at 3.33 Å)", "Co": "6 Ga at 2.60 Å and 6 Ca at 3.23 Å [icosahedron]", "Ga": "2 Co at 2.60 Å, 4 Ga (2 at 2.63 and 2 at 2.91 Å) and 6 Ca (2 at 3.07 and 4 at 3.23 Å) [icosahedron]"}, "lowest_mixture_of_other_formulas": [{"formula": "Ca3Ga5", "space_group": "Cmcm", "share_of_atoms": 0.667, "formation_energy_eV_per_atom": -0.588, "structure_is_from": "the Materials Project"}, {"formula": "CaGa", "space_group": "Cmcm", "share_of_atoms": 0.167, "formation_energy_eV_per_atom": -0.534, "structure_is_from": "the Materials Project"}, {"formula": "Co", "share_of_atoms": 0.167}], "energy_above_that_mixture_meV_per_atom": 86}, "structure": {"cell": {"a": 5.538, "c": 8.459}, "sites": [["Ca", "4f", "1/3", "2/3", 0.054], ["Co", "2a", 0, 0, 0], ["Ga", "6h", 0.8419, 0.6838, 0.25]], "relaxed_in": "r²SCAN", "before_relaxation": {"source": "a calculated one from the Alexandria database", "space_group": "P6_3/mmc", "cell": {"a": 5.569, "c": 8.497}, "sites": [["Ca", "4f", "1/3", "2/3", 0.0527], ["Co", "2a", 0, 0, 0], ["Ga", "6h", 0.8416, 0.6832, 0.25]]}}, "notes_on_the_results": {"notes": ["A non-collinear magnetic order, of which none was calculated, is likely to be lower."]}, "run_times": {"relaxation_and_ground_state": ["The learned potential PET-OMat, first guess at the structure, which DFT may not use (12 atoms): 8 s on 4 vCPUs (Intel Xeon).", "r²SCAN single point, 6 runs (12 atoms): from 9 s (245 k-points, light settings) to 21 s (294 k-points, spin-polarised, light settings) on 4 vCPUs (AMD EPYC), summing to 94 s.", "r²SCAN single point, 7 runs (spin-polarised): from 15 s (12 atoms, 486 k-points) to 25 s (24 atoms, 210 k-points) on 16 vCPUs (AMD EPYC), summing to 2.4 min.", "r²SCAN relaxation, 3 runs (spin-polarised): from 15 s (12 atoms, 245 k-points, 5 steps) to 29 s (24 atoms, 90 k-points, 4 steps) on 16 vCPUs (AMD EPYC), summing to 65 s.", "r²SCAN single point (12 atoms, 245 k-points, spin-polarised, light settings): 33 s on 4 vCPUs (AMD EPYC).", "r²SCAN single point with band energies (24 atoms, 210 k-points, bands at 116 k-points, spin-polarised): 84 s on 16 vCPUs (AMD EPYC).", "Together these used 87 vCPU-minutes."]}}